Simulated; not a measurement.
{"material": "amorphous Ni₅₆Y₃₆Si₈", "nominal_atomic_percent": {"Ni": 56.0, "Si": 8.0, "Y": 36.0}, "how_its_cells_were_made": "The learned potential PET-MAD-S 1.6 cooled 6 melts of about 100 atoms (starting temperature 2000 to 2200 K) at 22 to 25 K/ps, with its pressure corrected to DFT's, to 45% of their starting temperature, and then to 300 K in a few ps. VASP, in r²SCAN at one k-point, without spin, then relaxed each glass's atoms and volume at 0 K. So fast a quench leaves more disorder than a real glass has, and the composition may really crystallise or unmix.", "cell": "Number 5 of 6. One cell's values scatter about the glass's.", "atoms_in_the_cell": {"Ni": 56, "Si": 8, "Y": 36}, "structure": {"method": "A learned potential's quench, relaxed in r²SCAN by VASP.", "cubic_cell_side_angstrom": 12.03, "positions_angstrom": {"Ni": [[10.21, 9.98, 9.06], [10.26, 4.96, 7.97], [5.78, 6.15, 7.79], [6.95, 8.07, 6.77], [4.89, 9.73, 2.83], [9.05, 11.82, 10.67], [10.22, 3.48, 5.81], [3.11, 8.12, 3.39], [1.03, 1.81, 2.18], [0.45, 1.12, 7.72], [6.97, 8.17, 2.76], [4.52, 0.36, 5.83], [0.24, 6.54, 7.94], [2.42, 1.96, 8.85], [6.25, 8.09, 9.07], [2.94, 3.04, 3.07], [8.84, 8.38, 1.2], [7.55, 4.31, 0.85], [2.62, 6.29, 11.18], [2.83, 5.59, 3.27], [4.98, 4.37, 6.45], [0.17, 2.23, 11.98], [4.05, 11.39, 10.16], [11.04, 3.1, 1.72], [7.23, 6.62, 0.99], [9.54, 5.27, 4.31], [0.73, 11.98, 0.75], [7.83, 9.89, 9.62], [0.16, 11.64, 3.2], [2.08, 8.55, 0.47], [8.24, 4.47, 9.46], [7.7, 8.05, 11.11], [0.26, 2.49, 9.68], [7.46, 5.71, 3.15], [7.78, 0.19, 3.09], [0.42, 6.87, 0.35], [2.78, 4.21, 5.26], [10.65, 11.67, 7.36], [5.79, 9.7, 10.77], [10.22, 7.45, 11.48], [4.44, 0.75, 8.25], [11.58, 7.16, 3.95], [2.11, 3.84, 10.27], [4.47, 8.04, 7.29], [10.98, 5.93, 6.01], [8.75, 9.94, 2.86], [11.18, 1.69, 3.69], [8.7, 9.75, 6.96], [4.22, 10.59, 0.37], [0.67, 9.37, 4.2], [6.44, 4.0, 4.51], [7.22, 1.61, 1.05], [0.49, 11.35, 5.68], [2.11, 8.29, 7.76], [4.09, 4.24, 11.41], [3.54, 2.44, 6.84]], "Si": [[11.25, 1.5, 5.91], [9.54, 9.62, 11.25], [1.34, 7.16, 2.42], [8.55, 11.61, 8.29], [4.56, 2.8, 4.78], [6.0, 2.98, 11.74], [2.04, 10.64, 11.43], [8.67, 5.81, 11.3]], "Y": [[7.85, 4.93, 6.59], [5.25, 3.2, 8.86], [3.63, 8.64, 10.0], [9.83, 11.34, 4.8], [2.11, 11.22, 8.22], [10.01, 0.28, 1.4], [2.44, 10.67, 2.33], [8.95, 7.79, 4.66], [5.14, 4.36, 2.12], [11.61, 12.01, 10.34], [9.74, 2.25, 8.3], [0.36, 8.45, 10.11], [0.74, 3.78, 7.26], [8.58, 2.89, 3.24], [10.13, 5.88, 1.74], [11.42, 9.25, 1.69], [0.19, 4.23, 3.95], [6.56, 0.51, 10.33], [1.77, 6.79, 5.5], [1.67, 4.45, 0.95], [5.94, 5.91, 10.61], [9.19, 2.81, 11.5], [6.88, 1.43, 6.14], [3.23, 9.85, 5.45], [4.55, 7.73, 1.14], [3.06, 1.5, 11.66], [3.08, 5.72, 8.47], [5.74, 10.46, 7.87], [6.6, 10.19, 4.68], [11.54, 5.11, 10.35], [5.2, 0.79, 2.76], [11.56, 9.0, 6.72], [7.03, 10.42, 0.92], [9.03, 7.38, 8.74], [2.03, 1.28, 4.91], [5.29, 6.79, 4.81]]}}, "density": {"method": "The volume that VASP's r²SCAN gave after the learned potential's quench.", "known_error": "Against 31 measured amorphous metals it was 3% high on average, and its root-mean-square error in a change was 9%.", "g_per_cm3": 6.4}, "resistivity": {"method": "Calculated by the Kubo–Greenwood formula, in r²SCAN without spin, by our plane-wave PAW DFT code, at 500 eV on a shifted 3×3×3 mesh. The formula's delta function is broadened to a half-width of 0.1 eV at 1/e of its height. The conductivity is averaged over the axes. The structure is VASP's relaxed one, with no thermal motion, so the temperature enters only by the Fermi function. Spin–orbit coupling, localisation beyond the cell, and a real sample's impurities, voids and surfaces are left out.", "known_error": "It narrowly missed our bar on 93 measured amorphous metals with under 40% of Mn, Fe and Co. It was about 10% low on average, and the root-mean-square error of the logarithm was 26% (32% among films), against 53% for one constant. By a split made afterwards, the 71 that are based on transition metals give 21% against 28%, with 83% of clearly different pairs in the right order, where our bar is 85%. All ten that measure over 300 µΩ cm came out at 0.4 to 0.7 of that. Only one of the 93 held nitrogen, and none was a boride or phosphide of an early transition metal.", "at_300_k_microohm_cm": 196.0, "at_other_broadenings_microohm_cm": {"0.05 eV": 217.0, "0.2 eV": 185.0, "0.4 eV": 183.0}, "notes_on_the_results": {"cautions": ["Among the checked alloys that were calculated at 100 to 200 µΩ cm, one constant did as well as this method (22%), so a small difference from another such alloy may not be real."]}}, "density_of_states": {"method": "Our sums over the same levels, in r²SCAN without spin, by our plane-wave PAW DFT code, each broadened by exp(−x²/s²) with s = 0.15 eV, and counting both spins.", "known_error": "It wasn't checked against measurements. A measured Sommerfeld coefficient is larger than the bare one, by the electrons' coupling to vibrations and spins.", "at_the_fermi_level_per_ev_and_atom": 0.66}, "run_times": ["r²SCAN ground state and Kubo–Greenwood sums in our DFT code (100 atoms): 283 s on 16 vCPUs (AMD EPYC)."]}